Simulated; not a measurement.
{"compound": "Co(C6H12N3OS)3", "formula": "C18H36CoN9O3S3", "g_per_mol": 581.7, "ligands_with_charges_guessed_from_their_bond_lengths": {"C6H12N3OS": "CN(C)C(=O)N=C([S-])N(C)C, bound by 1 O and 1 S"}, "crystal": "The start is a measured structure (at 150 K, Jonathan D Crane and Matthew Whittingham, 2004, doi:10.1107/S1600536804004696; COD 2203421). As it's used here, it's in P2_1/c and is made of molecules, with 4 C18H36CoN9O3S3 in a primitive cell.", "method": "Plane-wave PAW DFT in VASP 6.6.1, at 520 eV, without spin–orbit coupling. rev-vdW-DF2 relaxed the crystal, with its cell and in its starting symmetry unless a mode at Γ proved clearly unstable, and the free molecule. r²SCAN-D4, r²SCAN+rVV10 and, in all but the dearest crystals, PBE0-D4 are single points on those structures. The compound is taken to stay this crystal and to evaporate whole: melting, other crystal forms, the loss of a ligand and decomposition weren't calculated, so a value doesn't show that it can be sublimed. Each molecule is in a cube that keeps it over 9 Å from its images, with a dipole correction. The crystal's k-mesh is 2×2×1 for its energies, in a primitive cell of 11.9×13.0×18.1 Å, and repeats over at least 10.5 Å for its relaxation. PBE0's exact exchange is cut off at 7 Å in both phases. No larger or smaller molecule was tried in the vapour. Its vibrations weren't calculated, so it has no vapour pressure, and the crystal's stability is untested.", "known_errors": ["In a check against measurements, rev-vdW-DF2 met our marks for enthalpies and temperatures, but missed our mark for changes between like compounds. They're mostly halides, carbonyls, cyclopentadienyls and β-diketonates, with no amide or alkoxide. Some vibrations, single points and gases' shapes were redone after its first scores.", "On 69 measured crystals the enthalpy's mean error was 13% in rev-vdW-DF2, 13% in r²SCAN-D4, 19% in r²SCAN+rVV10 and 11% in PBE0-D4, with biases of +8%, +3%, +17% and +3%. Part of that is the measurements', as two of one compound differ by 13% on average, in the 39 that have several. In rev-vdW-DF2 the change between 92 like pairs was off by 14 kJ/mol (81% of its mean size), with the right sign in 40 of the 53 changes of 10 kJ/mol or more.", "On 29, the kelvins at which a measured pressure is reached were off by 8%, 12%, 8% and 12%, in that order of methods, and the pressures by a mean 1.0, 1.6, 1.0 and 1.7 powers of ten. For the 16 metal-organics, hypothetical packings included, log10 of the calculated pressure over the measured one averaged +1.2, +1.9, +0.1 and +2.4, and 9 M(acac)3's entropies of sublimation were 12 to 20% too high, which r²SCAN+rVV10's high enthalpies offset.", "Hypothetical packings were off by 24% in 25 enthalpies and 15% in 6 temperatures, in rev-vdW-DF2. The worst temperature, ZrBr4's, was off by -44%.", "A second DFT program, our DFT code, repeated 44 early crystals' static energies on the same structures. It differed by a mean 1.5% in r²SCAN+rVV10, but was always lower in rev-vdW-DF2: by 4 to 7% for compounds with carbon, and by up to 18% for halides.", "In small crystals, 680 eV (six tested) or finer grids (five) moved the static energies by 0.6% at most. Another 3 Å on the least vacuum and the mesh's least repeat (eleven) moved them by up to 0.3%, or 2% in SbI3. A larger cell for the vibrations moved six crystals' entropies by up to 1.6%, and their lowest optical modes by up to 7%, but in 39 whose first cell had forces of over 0.04 eV/Å it moved the entropy by up to 6%, and in 17 of those a low mode by 10 to 58%. ", "For a random 30 early molecules of over 35 atoms, a longer search of the gas's shapes, from another seed, gained at most 0.6 kJ/mol (0.3% of the static energy). "], "spin": {"net_unpaired_electrons": "0", "about": "The lowest that was found in r²SCAN, for the molecule in its starting shape. It's held in both phases, with the crystal's molecules parallel.", "others_in_kJ_per_mol_above_it": {"2": 100, "4": 157}}, "sublimation": [{"change": "Co(C6H12N3OS)3, crystal → Co(C6H12N3OS)3, gas", "static_energy_kJ_per_mol": {"rev-vdW-DF2": 212.9, "r²SCAN-D4": 194.2, "r²SCAN+rVV10": 220.0, "PBE0-D4": 185.3, "range": "34.7 kJ/mol, 17% of their mean size"}, "enthalpy_at_298_K_kJ_per_mol_guessed_as_2RT_less": {"rev-vdW-DF2": 207.9, "r²SCAN-D4": 189.3, "r²SCAN+rVV10": 215.0, "PBE0-D4": 180.3, "range": "34.7 kJ/mol, 18% of their mean size"}}], "parts_of_the_first_static_energy_kJ_per_mol": {"parting_the_rigid_molecules_in_rev-vdW-DF2": 228.7, "their_relaxing_in_the_gas_in_rev-vdW-DF2": -15.8, "the_D4_term_of_r²SCAN-D4": 115.6, "the_D4_term_of_PBE0-D4": 191.1}, "in_rev-vdW-DF2": {"mean_bonds_Å": {"measured": {"Co–O": 1.934, "Co–S": 2.207}, "relaxed_crystal": {"Co–O": 1.939, "Co–S": 2.197}, "gas": {"Co–O": 1.936, "Co–S": 2.191}}, "crystal": {"density_g_per_cm3": 1.444, "short_contacts_between_molecules_Å": {"C···H": 2.63, "S···H": 2.75, "N···H": 2.54}, "space_group": "P2_1/c", "hall_symbol": "-P 2ybc", "cell_Å_and_degrees": [13.019, 11.929, 18.061, 90.0, 107.525, 90.0], "fractional_sites": "Co 0.7082 0.7654 0.4214; S 0.7814 0.9312 0.4210; S 0.5704 0.8499 0.4453; S 0.7937 0.7534 0.5452; O 0.8215 0.6834 0.3954; O 0.6381 0.7778 0.3090; O 0.6391 0.6226 0.4131; N 0.9627 0.8155 0.4123; N 0.4555 0.7568 0.3041; N 0.6794 0.5567 0.5433; N 0.9928 0.6254 0.4155; N 0.5270 0.6660 0.2191; N 0.5792 0.4555 0.4385; N 0.9573 0.0057 0.3948; N 0.3591 0.8472 0.3712; N 0.7752 0.6286 0.6613; C 0.9205 0.7119 0.4084; C 0.5432 0.7355 0.2812; C 0.6361 0.5509 0.4655; C 0.9080 0.9106 0.4091; C 0.4580 0.8147 0.3671; C 0.7430 0.6374 0.5821; C 0.9533 0.5112 0.3983; C 0.1029 0.6463 0.4157; C 0.6179 0.6251 0.1958; C 0.4215 0.6251 0.1741; C 0.5327 0.4394 0.3552; C 0.5843 0.3577 0.4872; C 0.9124 0.1169 0.3972; C 0.0503 0.9997 0.3659; C 0.3416 0.9099 0.4353; C 0.2647 0.8244 0.3050; C 0.8490 0.7075 0.7118; C 0.7533 0.5288 0.7009; H 0.8786 0.5005 0.4137; H 0.9358 0.4918 0.3355; H 0.0148 0.4518 0.4315; H 0.1342 0.7219 0.4495; H 0.1084 0.6583 0.3561; H 0.1534 0.5739 0.4415; H 0.6920 0.6349 0.2443; H 0.6260 0.6706 0.1445; H 0.6039 0.5358 0.1804; H 0.3589 0.6720 0.1899; H 0.4128 0.5349 0.1847; H 0.4116 0.6354 0.1116; H 0.5926 0.4069 0.3281; H 0.4666 0.3784 0.3453; H 0.5013 0.5192 0.3273; H 0.6505 0.3009 0.4847; H 0.5078 0.3115 0.4671; H 0.5973 0.3835 0.5476; H 0.8837 0.1255 0.4483; H 0.8446 0.1344 0.3443; H 0.9768 0.1788 0.4021; H 0.0663 0.9114 0.3571; H 0.1215 0.0381 0.4075; H 0.0323 0.0454 0.3101; H 0.3171 0.9972 0.4185; H 0.4158 0.9126 0.4843; H 0.2774 0.8702 0.4545; H 0.2575 0.7340 0.2919; H 0.2692 0.8685 0.2523; H 0.1931 0.8532 0.3196; H 0.8382 0.7916 0.6858; H 0.9341 0.6818 0.7223; H 0.8311 0.7104 0.7674; H 0.7248 0.5547 0.7499; H 0.8283 0.4794 0.7241; H 0.6926 0.4770 0.6601"}, "gas": {"Co(C6H12N3OS)3": {"search": "The learned potential OrbMol-v2 relaxed 40 shaken starts, with any groups turned, and no other isomer tried. DFT relaxed the shape that it has in the crystal's start, and the potential's lowest. They ended within 0.3 kJ/mol.", "ligand_atoms_at_bonding_distance": "Co has 3 O and 3 S", "dipole_D": 2.23, "structure_Å": "Co -0.248 0.209 0.188; S -1.340 1.936 0.990; S 1.494 0.758 1.405; S 0.495 1.457 -1.444; O -1.761 -0.368 -0.869; O -0.986 -0.896 1.602; O 0.641 -1.393 -0.432; N -2.987 1.631 -1.228; N 0.979 -1.643 2.709; N 2.372 -0.560 -1.828; N -3.182 -0.205 -2.603; N -0.981 -2.849 2.711; N 2.434 -2.664 -0.898; N -3.222 3.516 0.022; N 2.984 -0.641 3.081; N 2.574 1.338 -3.062; C -2.593 0.372 -1.502; C -0.307 -1.723 2.302; C 1.766 -1.470 -1.043; C -2.572 2.325 -0.172; C 1.773 -0.611 2.441; C 1.877 0.641 -2.109; C -2.818 -1.553 -2.995; C -4.334 0.369 -3.268; C -2.360 -3.046 2.300; C -0.486 -3.726 3.754; C 1.831 -3.725 -0.109; C 3.539 -3.043 -1.759; C -2.934 4.364 1.166; C -4.404 3.814 -0.780; C 3.963 0.421 2.918; C 3.210 -1.644 4.116; C 2.131 2.645 -3.519; C 3.638 0.662 -3.793; H -1.820 -1.790 -2.611; H -3.534 -2.299 -2.598; H -2.826 -1.622 -4.095; H -4.486 1.389 -2.905; H -5.243 -0.231 -3.070; H -4.168 0.386 -4.359; H -2.535 -2.526 1.352; H -3.070 -2.653 3.052; H -2.545 -4.125 2.180; H 0.563 -3.492 3.951; H -0.578 -4.778 3.433; H -1.070 -3.601 4.685; H 1.084 -4.298 -0.691; H 2.626 -4.415 0.210; H 1.339 -3.304 0.775; H 3.215 -3.770 -2.528; H 4.333 -3.512 -1.156; H 3.931 -2.150 -2.253; H -1.849 4.412 1.332; H -3.402 3.987 2.094; H -3.312 5.374 0.963; H -5.226 3.107 -0.571; H -4.168 3.747 -1.850; H -4.738 4.831 -0.540; H 3.718 1.312 3.524; H 4.005 0.730 1.864; H 4.948 0.045 3.222; H 3.074 -2.657 3.712; H 2.506 -1.522 4.957; H 4.236 -1.533 4.488; H 1.864 3.276 -2.660; H 1.245 2.578 -4.177; H 2.950 3.123 -4.073; H 4.109 1.386 -4.470; H 3.250 -0.185 -4.385; H 4.393 0.266 -3.099"}}}, "run_times": ["r²SCAN single point on a molecule, to choose its spin, in VASP, 3 runs (70 atoms): 127 to 251 s each on 32 vCPUs (AMD EPYC).", "rev-vdW-DF2 relaxation of a crystal and its cell in VASP (280 atoms): 5,058 s on 32 vCPUs (AMD EPYC).", "single points on a crystal, up to r²SCAN+rVV10, in VASP (280 atoms): 1,924 s on 32 vCPUs (AMD EPYC).", "single points on a crystal, up to PBE0, in VASP (280 atoms): 20,159 s on 32 vCPUs (AMD EPYC).", "rev-vdW-DF2 single point on a molecule in its crystal's shape, in VASP (70 atoms): 414 s on 32 vCPUs (AMD EPYC).", "a search of a molecule's shapes, with the learned potential OrbMol-v2 (70 atoms): 476 s on 8 vCPUs (AMD EPYC).", "rev-vdW-DF2 relaxation of a molecule in VASP, 2 runs (70 atoms): 2,739 to 3,026 s each on 32 vCPUs (AMD EPYC).", "single points on a molecule, up to r²SCAN+rVV10, in VASP (70 atoms): 1,977 s on 32 vCPUs (AMD EPYC).", "single points on a molecule, up to PBE0, in VASP (70 atoms): 676 s on 32 vCPUs (AMD EPYC)."]}